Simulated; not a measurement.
{"formula": "Sc6PtZn3", "space_group": "P2_1/m", "property": "plasma frequency and Fermi velocity", "method": {"name": "r²SCAN", "program": "The DFT code and BoltzTraP2 26.3.1", "known_error": "In our tests on 28 metals, its plasma frequencies missed the measured ones by 13% in the median and were mostly too high, most of all in the magnets Fe and FeSn, at 1.7 and 2.6 times the measured."}, "notes": ["BoltzTraP2 interpolated the bands from 385 irreducible k-points. The sums over the Fermi surface are at 300 K, without spin–orbit coupling. The plasma frequency is Drude's, unscreened. All electrons are taken to have one mean free path λ, which isn't calculated. Correlations that make electrons heavier are left out.", "These are the figures of the magnetic order that is given, and can change much with that order."], "caution": "The crystal's structure or ground state is in some doubt; see the notes after the results.", "values": {"plasma_frequency_eV": 1.54, "rms_fermi_velocity_1e5_m_per_s": 1.63, "resistivity_times_mean_free_path_1e-16_ohm_m2": 37.3, "lowest_plasma_frequency_eV": 1.36, "highest_plasma_frequency_eV": 1.67, "resistivity_times_mean_free_path_along_best_axis_1e-16_ohm_m2": 31.2, "resistivity_times_mean_free_path_along_worst_axis_1e-16_ohm_m2": 47.3, "spin_polarisation_of_current_percent": -17}, "structure": {"cell": {"a": 8.303, "b": 4.735, "c": 10.372, "beta": 107.96}, "sites": [["Sc", "2e", 0.0331, 0.25, 0.4101], ["Sc", "2e", 0.256, 0.25, -0.0003], ["Sc", "2e", 0.3715, 0.25, 0.3399], ["Sc", "2e", 0.387, 0.25, 0.6295], ["Sc", "2e", 0.6606, 0.25, 0.1817], ["Sc", "2e", 0.8401, 0.25, 0.8313], ["Pt", "2e", 0.5475, 0.25, 0.9004], ["Zn", "2e", 0.0994, 0.25, 0.7157], ["Zn", "2e", 0.7274, 0.25, 0.5272], ["Zn", "2e", 0.9812, 0.25, 0.1267]], "relaxed_in": "r²SCAN", "starting_structure": "a calculated one from the Alexandria database"}, "ground_state": {"method": "r²SCAN", "program": "dft", "energy_above_hull_meV_per_atom": 75, "magnetic_order": "ferromagnetic", "kind_of_order_is_decided_in_this_method": false}, "notes_on_the_results": {"notes": ["The plasma frequency is 1.67 eV along b, 1.57 at 13° from [101] and 1.36 along [10−1], with a root mean square of 1.54.", "The resistivity times λ is 31.2 × 10⁻¹⁶ Ω m² along b, 36.7 at 10° from [101] and 47.3 at 3° from [10−1], with a harmonic mean of 37.3.", "The mean plasma frequency is 0.99 eV for the majority spin and 1.18 eV for the minority spin, which add in squares. In these sums the two spins have 0.32 and 0.34 states per eV and atom, with root-mean-square velocities of 1.52 and 1.73 × 10⁵ m/s. With one relaxation time, the current's spin polarisation is 17%, in favour of the minority spin.", "The remaining notes are on the crystal's structure and ground state.", "The magnetic order is undecided, since the lowest states are too close to rank with confidence. DFT often gives a metal weak moments that the real one lacks, so this one's may not be real."]}, "run_times": {"this_property": ["r²SCAN single point with band energies, 5 runs (20 atoms, 240 k-points, spin-polarised): from 2.2 min (bands at 63 k-points) to 2.9 min (bands at 320 k-points) on 16 vCPUs (Intel Xeon), summing to 13 min.", "BoltzTraP2, band interpolation and Boltzmann transport, 3 runs (20 atoms, 23 bands): from 4 s (63 irreducible k-points) to 5 s (385 irreducible k-points) on 4 vCPUs (AMD EPYC), summing to 14 s.", "Together these used 3.5 vCPU-hours."]}}